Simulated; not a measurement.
{"formula": "AgBiP2O7", "space_group": "P2_1/c", "property": "refractive index and optical absorption", "method": {"name": "r²SCAN by independent particles, moved to HSE06's gap, without excitons, local fields, phonons or spin–orbit coupling", "program": "dft", "known_error": "In our tests on 54 crystals with direct gaps over 1.2 eV, it missed the refractive index measured below the gap by 3% on average, while Abbe numbers were about a quarter too high, and absorption near the edge was often only half the measured."}, "notes": ["If p, d or f levels of Bi form a band edge, spin–orbit coupling mixes them, which can brighten a weak or forbidden transition, though not one that parity forbids, and can shrink the spread between polarisations.", "The onsets share the error of HSE06's gap. In our tests on 56 compounds of Tl, Pb or Bi, HSE06 without spin–orbit coupling missed the measured gap by 0.5 eV on average, and was usually too wide.", "The remaining notes are on the crystal's structure and ground state.", "r²SCAN puts Cu's and Ag's filled d levels too high, so such a compound's gap is typically 0.8 to 1.5 eV too narrow, and can close.", "With spin–orbit coupling a gap in r²SCAN is usually too narrow, so it needn't be nearer the real one than the gap without."], "caution": "Some of these results are doubtful; see the notes after them.", "values": {"refractive_index_at_long_wavelengths": 1.82, "electronic_permittivity": 3.32, "refractive_index_at_589_nm": 1.85, "refractive_index_at_589_nm_by_polarisation": {"at 52° from c": 1.84, "along b": 1.84, "at 30° from a": 1.86}, "birefringence_at_long_wavelengths": 0.018, "birefringence_at_589_nm": 0.018, "abbe_number": 43, "onset_of_direct_absorption_at_1_per_μm_eV": 5.04, "onset_above_band_gap_eV": 0.26, "onset_of_direct_absorption_at_10_per_μm_eV": 6.2, "direct_absorption_at_589_nm_per_μm": 0, "efficiency_of_an_ideal_solar_cell_0.5_μm_thick_by_direct_absorption_percent": 0.0}, "structure": {"cell": {"a": 5.294, "b": 8.83, "c": 13.609, "beta": 111.89}, "sites": [["Ag", "4e", 0.1137, 0.1035, 0.4272], ["Bi", "4e", 0.4232, 0.2247, 0.7349], ["P", "4e", 0.0943, 0.5122, 0.3226], ["P", "4e", 0.2711, 0.7435, 0.9664], ["O", "4e", 0.0061, 0.6633, 0.8985], ["O", "4e", 0.1297, 0.1575, 0.8296], ["O", "4e", 0.2099, 0.055, 0.2244], ["O", "4e", 0.2141, 0.578, 0.4409], ["O", "4e", 0.2562, 0.5803, 0.2611], ["O", "4e", 0.3269, 0.7241, 0.0831], ["O", "4e", 0.4921, 0.1983, 0.565]], "relaxed_in": "r²SCAN", "starting_structure": "a guess, made by putting other elements into another crystal's structure, and relaxing or resizing it with learned potentials"}, "ground_state": {"method": "r²SCAN", "program": "dft", "energy_above_hull_meV_per_atom": 0, "magnetic_order": "none"}, "notes_on_the_results": {"notes": ["Every transition is moved up by 1.19 eV, which makes the least direct gap 4.78 eV, as in HSE06. That is also its band gap.", "The transition across r²SCAN's least direct gap, at Γ, is weak: its Kane energy 2|p|²/m is 0.26 eV, as a mean over polarisations. The first transition at that point whose mean Kane energy is 1 eV or more lies 1.70 eV higher.", "Some polarisation reaches 1 per μm at 4.81 eV, and at 5.25 eV all of them do, a spread of 0.43 eV. The first polarisation lies at 49° from a and the last at 13° from c, 77° apart.", "Up to 12 eV, the mean ε₂, smoothed by 0.1 eV, has a peak of 4.5 at 8.5 eV.", "Spin–orbit coupling, which is left out, narrows the least direct gap by 0.73 eV, and may move the onsets by as much.", "The remaining notes are on the crystal's structure and ground state.", "The ground state's band edges weren't searched for again with spin–orbit coupling, so its gap with that may be too wide."]}, "run_times": {"this_property": ["HSE06 single point with band energies (44 atoms, 18 k-points, bands at 6 k-points): 29 s on 32 vCPUs (AMD EPYC).", "r²SCAN single point with independent-particle optics (44 atoms, 36 k-points, 18-point k-mesh for the optics, 300 bands, k·p interpolation between the k-points): 41 s on 16 vCPUs (AMD EPYC).", "r²SCAN single point with independent-particle optics (44 atoms, 36 k-points, 1 k-point for the optics, 74 empty bands): 28 s on 16 vCPUs (AMD EPYC).", "Together these used 34 vCPU-minutes."]}}